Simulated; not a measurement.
{"formula": "In3NpBr6", "space_group": "P2_1/c", "property": "electric field gradients and quadrupole couplings", "method": {"name": "r²SCAN+U (U = 1 eV on Np)", "program": "dft", "known_error": "In our tests on 74 crystals, none a known magnet or with a U, 83 quadrupole couplings lay typically 10% from the measured ones, but small ones can be far off, and in four salts with nearly degenerate d orbitals Fe's Mössbauer splittings were mostly 1.6 to 3 times too large."}, "notes": ["The gradients are for atoms at rest. Vzz is the tensor's principal value of largest size. A coupling is the size of eQVzz/h, for the isotope's tabulated quadrupole moment Q (Stone, IAEA, INDC(NDS)-0833, 2021). A site's number counts its element's sites in the structure's order.", "Spin–orbit coupling is left out, which can move the gradients at and beside In and Np. In our tests it moved some heavy elements' by next to nothing, and Bi's in Bi₂Se₃ by over half.", "The gradients are those of the magnetic state, whose order, uneven filling of the orbitals or slight distortion can give a site a gradient or an asymmetry that the structure's symmetry forbids. Where it makes a site's atoms differ, the largest is given. An NQR line leaves out the hyperfine field of that order, which would split it.", "The remaining notes are on the crystal's structure and ground state.", "The ground state's moments on neptunium are the spins alone, without the orbital moments that spin–orbit coupling brings. The real moments on neptunium, and their order, may be quite different, or they may vanish.", "With spin–orbit coupling a gap in r²SCAN+U is usually too narrow, so it needn't be nearer the real one than the gap without.", "r²SCAN+U can choose the wrong magnetic order, or give one to a crystal that really has none."], "caution": "Some of these results are doubtful; see the notes after them.", "values": {"sites": {"In1": {"Vzz_1e21_V_per_m2": 2.1, "asymmetry": 0.83, "isotope": "115In", "quadrupole_coupling_size_MHz": 39.1, "highest_NQR_line_MHz": 6.14}, "In2": {"Vzz_1e21_V_per_m2": 1.57, "asymmetry": 0.51, "isotope": "115In", "quadrupole_coupling_size_MHz": 29.4, "highest_NQR_line_MHz": 4.79}, "Np": {"Vzz_1e21_V_per_m2": null}, "Br1": {"Vzz_1e21_V_per_m2": 4.98, "asymmetry": 0.56, "Vzz_axis": "at 27° to its shortest bond (to Np)", "isotope": "79Br", "quadrupole_coupling_size_MHz": 37.2, "highest_NQR_line_MHz": 19.5}, "Br2": {"Vzz_1e21_V_per_m2": 8.19, "asymmetry": 0.52, "Vzz_axis": "towards a neighbouring Np", "isotope": "79Br", "quadrupole_coupling_size_MHz": 61.2, "highest_NQR_line_MHz": 31.9}, "Br3": {"Vzz_1e21_V_per_m2": -7.56, "asymmetry": 0.28, "Vzz_axis": "at 79° to its shortest bond (to Np)", "isotope": "79Br", "quadrupole_coupling_size_MHz": 56.4, "highest_NQR_line_MHz": 28.6}}}, "structure": {"cell": {"a": 7.591, "b": 8.76, "c": 12.843, "beta": 120.01}, "sites": [["In", "2a", 0, 0, 0], ["In", "4e", 0.1929, 0.0859, 0.7293], ["Np", "2d", 0.5, 0, 0.5], ["Br", "4e", 0.1323, 0.1604, 0.4553], ["Br", "4e", 0.258, 0.7231, 0.4143], ["Br", "4e", 0.4132, 0.0686, 0.2573]], "relaxed_in": "r²SCAN+U (U = 1 eV on Np)", "starting_structure": "a calculated one from the Alexandria database"}, "ground_state": {"method": "r²SCAN+U", "program": "dft", "energy_above_hull_meV_per_atom": 37, "magnetic_order": "ferromagnetic", "kind_of_order_is_decided_in_this_method": false}, "notes_on_the_results": {"notes": ["In 10²¹ V/m², Vzz comes out as +5.39 (asymmetry 0.82) at Np. That isn't given as a value, since the f shell may be partly filled, and this calculation can't be relied on for which of its orbitals are filled.", "By Löwdin's projections, Br1's p orbital along the axis of Vzz holds 1.74 electrons, and the two across it 1.80 each on average; Br2's p orbital along the axis of Vzz holds 1.73 electrons, and the two across it 1.83 each on average; Br3's p orbital along the axis of Vzz holds 1.85 electrons, and the two across it 1.75 each on average. These counts move charge from anions to cations, so they compare only between sites with like neighbours, and to about 0.03 electron. In our tests an imbalance of under 0.2 electron followed the gradient poorly.", "Where the asymmetry is near 1, Vzz's sign and axis say little.", "The remaining notes are on the crystal's structure and ground state.", "The magnetic order is undecided, since the lowest states are too close to rank with confidence. The spins lie 7.6 Å or more apart and hardly couple, so they would be paramagnetic at all but the lowest temperatures.", "The gap depends on the order: in r²SCAN+U and on the same k-points, another state, with opposed spins and no net moment, has a gap that is 0.09 eV wider.", "The electrons with a U may settle in several states, and this is the lowest that a search found in this cell."]}, "run_times": {"this_property": ["r²SCAN+U single point with electric field gradients (20 atoms, 60 k-points, spin-polarised): 64 s on 16 vCPUs (Intel Xeon).", "r²SCAN+U single point (20 atoms, 60 k-points, spin-polarised): 2.4 min on 16 vCPUs (Intel Xeon).", "Together these used 55 vCPU-minutes."]}}